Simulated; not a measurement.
{"material": "amorphous SiO₂/largely crystalline HfO₂ with an oxide layer of Al, at 3.6×10¹⁴ cations/cm²", "family": "thinner and thicker dipole layers between amorphous silica and largely crystalline hafnia", "design": {"dopant": "Al", "codopant": null, "share": 50, "cations": 4}, "added_cations_1e14_per_cm2": {"Al": 3.63}, "method": "Learned potentials made this structure. NEP89 quenched the two films, and PET-MAD relaxed them, and then, with every mass set to 25 u, melted the middle of the stack at 5000 K, held it at 3200 K for 4.5 ps, cooled it to 1400 K in 9 ps and then to 100 K, and relaxed it. r²SCAN in our DFT code at 500 eV (PAW, Γ point, dipole correction) then relaxed it for up to 12 steps, towards 0.12 eV/Å. Atoms tagged 0 stayed where the potentials put them, and those tagged 2 moved as one body. The undoped stacks' and crystalline oxides' values were calculated beforehand in our DFT code, with the same PAW files. A threshold shift is the vacuum step of a blank, which is the same stack with a layer of HfO₂, less this stack's. The blank's layer has as many cations as this one. What HSE06 adds to the blank is taken from a blank with eight. No cell was tested for whether bonds still join the silica to the hafnia.", "check_against_measurements": {"summary": "At these doses this method failed its check, on La, Al and Y. With 4 cations their shifts from the blank were 0.165 V off (root mean square), where predicting no shift gives 0.166, and with 12 they were 0.37 V off, against 0.29. From the stack with no layer, which wasn't the check's zero, they were 0.05 and 0.20 V off. At both doses the three came out in the measured order, and differences between them were 0.04 and 0.31 V off, against 0.26 and 0.47 for predicting none. The measured values were interpolated or scaled from other doses. The other elements, and the gap, thickness and energy, are unchecked.", "properties": {}}, "limits": "There is no silicon channel, gate metal or fixed charge, and the layer was put at the interface by hand. The potentials have no explicit long-range electrostatics. PET-MAD's energies favour large dipoles more than r²SCAN's do, so it probably exaggerates differences between layers. The slab's free faces can set its gap. The melt's height is fixed by an assumed volume for each oxide, which the added thickness mostly repeats.", "zero_of_the_shifts": "The blank only adds HfO₂ to HfO₂, which should shift nothing, yet its vacuum step lies 0.21 ± 0.05 V from that of the stack with no layer, for an unknown cause. So the zero of these shifts is unsure by about that much, and those from the blank were mostly more negative than the measured ones.", "cells": 128, "threshold_shift_V": {"mean": 0.254, "standard_error": 0.081}, "added_thickness_angstrom": {"mean": 1.008, "standard_error": 0.021}, "slab_gap_r2SCAN_plus_HSE06_opening_eV": {"mean": 5.025, "standard_error": 0.046}, "energy_per_cation_from_crystalline_oxide_eV": {"mean": 0.476, "standard_error": 0.067}, "single_cells_shifts_V": [0.9, -0.12, 1.29, 1.33, 0.19, 0.38, 0.1, 0.64, -0.36, -0.05, 0.38, 0.56, 0.07, -0.08, 0.56, 0.57, -0.15, -0.33, 1.37, 1.21, -0.39, -1.34, -0.5, 1.23, -0.55, -2.18, 0.25, -0.04, 0.53, -1.83, -0.21, 0.2, -0.34, -0.29, -0.17, 0.12, 0.12, 1.3, 0.53, -0.49, -0.26, -0.23, -1.84, 0.24, -0.07, -0.11, -0.94, 1.52, 1.86, 0.51, -0.18, -0.92, 1.77, 0.25, 0.83, 0.34, -0.97, -0.01, 0.59, 0.49, 0.8, -0.66, 0.11, 1.6, 1.1, -0.92, 0.14, 1.61, 2.26, 1.07, 0.72, -0.44, 1.56, 0.02, -0.22, 0.74, 1.77, -0.42, -0.26, -1.19, 1.77, 0.76, -1.13, 0.23, 0.41, 1.28, 0.11, -1.46, 0.74, 1.59, 2.15, -0.56, -0.64, 0.27, -0.69, 0.64, -1.22, 0.17, -1.48, 0.31, 1.4, 1.57, 1.22, 1.02, 1.16, 0.52, 1.19, -0.36, 1.5, 1.08, 0.78, -0.43, -1.37, 0.43, 1.63, -0.24, -0.34, 0.06, -1.36, 1.37, -0.27, -0.35, -0.37, 1.23, 0.12, 1.33, -0.93, 1.08], "report": "Means over 128 cells, each ± its standard error. Learned potentials melted, quenched and relaxed them, and r²SCAN relaxed their middles further.\nThreshold shift from the blank: +0.25 ± 0.08 V. Single cells scatter by 0.92 V, with quartiles of −0.34, +0.19 and +1.03 V.\nThat is a dipole of +0.19 ± 0.06 D for each added cation, counted positive where the hafnia's side is positive.\nFrom the stack with no layer, the shift would be +0.47 ± 0.08 V. At this dose that zero came nearer the measurements, on the three elements that were compared.\nFormal ionic charges on the same atoms, with no electronic screening, would give +0.37 ± 0.30 V from the blank.\nIn 4 of the cells, HSE06 at fixed atoms moves the shift by +0.02 ± 0.01 V. That isn't included.\nMeasured with Al alone, in other stacks: +40 mV for each 10¹⁴/cm² (Suarez-Segovia et al., IEEE Electron Device Letters), and +0.12 V for 0.56 nm of its oxide (Zheng et al., IEEE Transactions on Electron Devices, 2022).\nAl: effective coordination number 4.0, with Al–O bonds of 1.78 Å. Of its oxygens, 45% also bind Si and 64% Hf. Its depths have a standard deviation of 1.7 Å.\nAgainst the stack with no layer, Si–O–Si bridges change by −2.0 ± 0.2 a cell, and oxygens on just one Si by +3.9 ± 0.3. Against the blank, whose HfO₂ itself opens about two bridges, they change by −0.4 ± 0.2 and +0.8 ± 0.3.\nThickness added to the stack with no layer: +1.01 ± 0.02 Å. The melt was held 0.96 Å taller, by an assumed 26.5 Å³ for each added cation with its oxygen, so this thickness mostly repeats an input.\nGap of the whole slab: 5.03 ± 0.05 eV, against 5.13 in the blank. It is r²SCAN's mean of 3.92 eV, plus the 1.10 eV that HSE06 adds in 4 of the cells.\nIn r²SCAN the highest filled state lies 95% on O, with 34% in the two unmelted outer layers. In r²SCAN the lowest empty state lies 55% on Hf, 42% on O, with 70% in the two unmelted outer layers. A state's shares are as our DFT code divides it among the atoms, and another division would give other shares.\nEnergy to take in a cation from Al₂O₃ (space group 167, relaxed in r²SCAN in VASP): +0.48 ± 0.07 eV. It includes what the fast quench leaves in the glass.\nThe blank's layer has as many cations as this one. What HSE06 adds to the blank is taken from a blank with eight. No cell was tested for whether bonds still join the silica to the hafnia.\nr²SCAN's root mean square force on the melted atoms was 0.18 eV/Å before it relaxed them. The largest force left in a cell has a median of 0.10 eV/Å, and is at most 2.11.", "run_times": ["melt and quench of 2 cells with the learned potential PET-MAD, 64 runs (154 atoms): 1,910 to 7,190 s each on 4 vCPUs (AMD EPYC, Intel Xeon).", "r²SCAN relaxation in our DFT code, 128 runs (154 atoms): 103 to 840 s each on 16 vCPUs (AMD EPYC, Intel Xeon).", "HSE06 single point in our DFT code, 4 runs (154 atoms): 361 to 595 s each on 16 vCPUs (AMD EPYC)."]}